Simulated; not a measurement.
{"fragment": "SiH3", "formula": "SiH3", "covered_by": "hfac*, 3 in the cell, or 1.9 a nm²", "abbreviations": {"hfac": "hexafluoroacetylacetonate, C5HO2F6"}, "face": "Ir(111)", "about": "Part of a network of reactions for the thermal atomic layer deposition of Ir on itself. The slab was cut from the crystal at rev-vdW-DF2's lattice (a = 3.859 Å), and is 11.1 Å thick, with its lowest 67% of atoms held. In rev-vdW-DF2's tests of this slab with Cl, CO and an adatom, a finer k-mesh than the energies' moved an energy of adsorption by up to 0.02 eV (1.0%), a wider cell (where the site was the same) by 0.05 eV (2.3%), and more held layers by 0.06 eV (2.9%), where the percentages are of those energies' mean size.", "method": "Plane-wave PAW DFT in our DFT code. rev-vdW-DF2 made the structures and vibrations, from starts that learned potentials proposed, and r²SCAN+rVV10, optB88-vdW and RPBE are single points on those structures. optB88-vdW is close kin to rev-vdW-DF2, so their agreement shows little. RPBE has no dispersion, so it binds large fragments too weakly, to the slab and to each other. A star marks what is adsorbed. Energies are electronic, with no zero-point energy unless they say so. PET-MAD ran with D3 dispersion. The slab is Ir150, with its lowest 100 atoms held, in a cell of 1.61 nm² by 30 Å, with a dipole correction. Its k-mesh is 2×2 shifted for structures and 3×3 shifted for energies, which are extrapolated from a Gaussian smearing of 0.2 eV. Each energy had a search for lower electronic states. rev-vdW-DF2's also tested for a magnet, and the other methods have spin only where it found one. In a bond or a structure the slab's atoms are marked (s) and the layer's (l), and z is from the slab's highest atom under the layer alone. Atoms count as bonded within 1.22 times the sum of their covalent radii plus 0.1 Å, and hollows of different stacking aren't told apart. Wavenumbers are with the slab held still, so by the reduced mass the stretch of a bond to one of its atoms is too low, by up to about half where that atom is much the lighter. The layer is held still too, so the stretch of a heavy atom's bond to one of its light atoms can be several times too low. The layer's copies are spectators, and whatever the equation names is added to them. Every structure has that same count, which stay whole on the slab but are arranged anew, and its energy is taken against the layer alone, as its own search arranged it, which needn't be the lowest way. What is added can squeeze the spectators into the rest of a small cell, which can cost more than on a wide face at this coverage. Only a metal atom that is added, bare or in a complex, may bond to spectators, and not if one of its ligands is their like. Any other bond to one counts as another species, and so as another step. Whether such a layer would form, or last at a process's temperature, isn't tested here.", "the_layer_alone_in_rev-vdW-DF2": {"copies_by_their_bonds": {"C to 1 Ir (×2); O to 1 Ir (×2)": 3}}, "known_errors": ["Against 9 binding energies of H, O and small molecules on Ru, Rh and Ir, derived from measurements, the mean absolute error was 0.33 eV (29% of the mean size) in rev-vdW-DF2, 0.49 (43%) in r²SCAN+rVV10, 0.33 (29%) in optB88-vdW and 0.29 (25%) in RPBE. In rev-vdW-DF2, all of them were too strong. RPBE's error is mostly that of NH₃ and two alkanes, which it binds too weakly or not at all. In rev-vdW-DF2, 7 differences between them of over 0.2 eV (0.61 on average) were 25% off, and 100% had the right sign. So rev-vdW-DF2 missed our pass mark (0.2 eV and 25%, with differences under 50% off and 85% right in sign). Trends between faces are barely tested. No measured case had a halogen, a precursor or a large ligand, or was on Mo or a compound.", "That check is of clean faces. Among spectators only two values were checked, water's binding among O on Ru and CO's barrier to burning among O on Rh (with 0.44 of a layer, against the measured 0.5), and the mean absolute error was 0.18 eV (20% of the mean size) in rev-vdW-DF2, 0.33 (37%) in r²SCAN+rVV10, 0.18 (21%) in optB88-vdW and 0.27 (30%) in RPBE. These are too few for a pass.", "A lower arrangement may exist. A fragment that is no step's reactant has seldom had such a start.", "Of 161 random states and tops on covered faces, a search twice as long from another seed found one lower by over 0.1 eV for 29 (18%), by 1.12 eV at most, and only a higher one for 25. It found one for 1 of the 2 that had none.", "In 14 random cases with no spin in the narrower cells, VASP's r²SCAN+rVV10 gave the saddles' heights over their two ends within 0.008 eV of this program's on average (1.0% of their mean size), and 0.04 eV at worst."], "search": "The learned potential PET-MAD relaxed 69 starts, and then 32 changes to the lowest. Some were set aside, as it broke up (43 starts); a spectator broke up (13 starts); it bonded to a spectator (4 starts). Another learned potential relaxed the lowest again. DFT relaxed 5 of the proposed structures.", "reaction": "SiH4(g) → SiH3* + 0.5 H2(g)", "its_energy_eV": {"covered": {"rev-vdW-DF2": -1.59, "r²SCAN+rVV10": -1.96, "optB88-vdW": -1.52, "RPBE": -0.6, "range": "1.36 eV, 96% of their mean size (0.44 eV without RPBE)", "signs": "agree"}}, "in_rev-vdW-DF2": {"bonded": "Si to 2 Ir; H to 1 Ir", "bonds_to_the_slab_Å": {"Si1–Ir(s)": [2.34, 2.43], "H3–Ir(s)": [1.62]}, "own_bonds_Å": {"Si1–H2": 1.5, "Si1–H4": 1.5}, "bader_charge_e": 0.83, "bader_charges_e": {"Si1": 2.17, "H2": -0.61, "H3": -0.11, "H4": -0.62}, "work_function_eV": {"the_layer_alone": 6.14, "with_it": 5.98}, "wavenumbers_cm-1": "78 212 351 442 484 528 555 662 917 2029 2103 2124", "to_the_nearest_spectators_Å": ["H3–H(l) 2.25", "H3–O(l) 2.66", "Si1–F(l) 3.16"], "structure_Å": "Si1 0.00 0.00 1.93; H2 -0.01 1.23 2.78; H3 1.96 0.08 1.62; H4 0.07 -1.19 2.84; Ir(s) -1.22 -0.04 -0.07; Ir(s) 1.55 -0.03 0.06; H(l) 2.75 -1.79 2.59; O(l) 3.23 2.39 2.02; F(l) -2.83 0.11 3.32"}, "notes": ["So that value says nothing of the layer's effect, and isn't given."], "doubts": ["Some of these results are doubtful; see the notes after them."], "notes_on_the_results": {"doubts": ["In rev-vdW-DF2 3 of 5 starts of SiH3* didn't stay as they were. The lowest of those became SiH* + 2 H*, 0.97 eV below the given state, which may be short-lived."]}, "run_times": ["a search for a fragment's layers with the learned potential PET-MAD (234 atoms): 5,997 s on 16 vCPUs (AMD EPYC).", "anneals by molecular dynamics, and relaxations with a learned potential, and not DFT (192 atoms): 169 s on one shared H100.", "relaxations with a learned potential, and not DFT, 2 runs (192 to 196 atoms): 2 to 3 s each on one shared H100.", "rev-vdW-DF2 relaxation of a slab in our DFT code, 9 runs (192 to 196 atoms): 397 to 1,054 s each on 16 vCPUs (AMD EPYC, Intel Xeon).", "a run of our DFT code that needed more memory, 3 runs (192 to 196 atoms): 329 to 481 s each on 16 vCPUs (AMD EPYC).", "a run of our DFT code that needed more memory (192 atoms): 1,212 s on 32 vCPUs (AMD EPYC).", "rev-vdW-DF2 single point on a slab in our DFT code, with a search for lower electronic states (192 atoms): 1,584 s on 60 vCPUs (Intel Xeon).", "a search for a fragment's poses with the learned potential PET-MAD (154 atoms): 442 s on 16 vCPUs (Intel Xeon).", "a search for a fragment's poses among spectators with the learned potential PET-MAD (196 atoms): 1,122 s on 16 vCPUs (AMD EPYC).", "rev-vdW-DF2 single point on a slab in our DFT code, with a search for lower electronic states, 2 runs (192 to 196 atoms): 720 to 1,171 s each on 32 vCPUs (AMD EPYC).", "r²SCAN+rVV10 single point on a slab in our DFT code, with a search for lower electronic states, 2 runs (192 to 196 atoms): 1,039 to 1,648 s each on 16 vCPUs (AMD EPYC, Intel Xeon).", "optB88-vdW single point on a slab in our DFT code, with a search for lower electronic states, 2 runs (192 to 196 atoms): 265 to 357 s each on 16 vCPUs (AMD EPYC).", "RPBE single point on a slab in our DFT code, with a search for lower electronic states, 2 runs (192 to 196 atoms): 219 to 304 s each on 16 vCPUs (AMD EPYC).", "rev-vdW-DF2 single point on a slab in our DFT code, with a search for lower electronic states (192 atoms): 203 s on 16 vCPUs (AMD EPYC).", "rev-vdW-DF2 force constants of an adsorbate by finite differences in our DFT code (196 atoms): 1,477 s on 16 vCPUs (Intel Xeon)."]}